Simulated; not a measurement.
{"formula": "Cs2UBr5Cl", "space_group": "I4mm", "property": "orbital make-up of the electronic states", "method": {"name": "r²SCAN+U (U = 1 eV on uranium), with Löwdin's projections of the states", "program": "dft", "known_error": "We haven't tested it with a U on an f shell, and without a U another choice of orbitals often changes a share by 10 to 60% of itself, and typically moves a centre by 0.1 eV, or by 0.3 for an early metal's d and 0.7 for a metal's p."}, "notes": ["The DFT code projects the states on free atoms' orbitals, made orthogonal by Löwdin's method, and our own script averages over energy, so counts and shares are approximate.", "A shell's centre is the mean energy of the middle 80% of its filled states, over all its element's atoms, and its marks are the means around their 10% and 90% points. Its count includes its share of the bonds, so a formally empty shell has one too.", "Energies are from the valence-band top, and states are counted down to −12 eV, or −17 for Cs 5p, U 6d, Br 4p and Cl 3p. A shell may have gaps between its marks, so its centre is a mean and needn't be a level. Weight in a distant band can pull a mark far out, and the centre too.", "The U lowers the filled states of the shell that it acts on and raises the empty ones, so these figures depend on its size.", "In reality the 5f states of U are much changed by spin–orbit coupling and by correlation, which are left out, so their figures are only a rough guide.", "The shares of the highest filled and the lowest empty state are means over any states that are degenerate with them. Those within 0.3 eV can differ, since a flatter band nearby can outweigh that state.", "The rest of the states lies in shells that aren't named, such as most elements' outer s, or in no orbital, as between the atoms. Most metals' empty p shells aren't projected on, so their neighbours' counts and shares take in part of that weight.", "The empty d shell of Cs isn't projected on, so the other atoms' shares take in part of that weight.", "The d shell of U is wide enough to take in part of the neighbours' states, so its weight in the filled states can be too high.", "These states are calculated without spin–orbit coupling, which would split Br 4p and Cs 5p.", "The remaining notes are on the crystal's structure and ground state.", "The ground state's moments on uranium are the spins alone, without the orbital moments that spin–orbit coupling brings. The real moments on uranium, and their order, may be quite different, or they may vanish.", "In our tests on UO₂, CeO₂ and CeF₃, the gap in r²SCAN+U was about 1 to 3 eV too narrow (against the measured gaps in Chen and Kaltsoyannis, J. Phys. Chem. C 126, 11426, 2022; Lukens et al., Chemical Science, 2023; and Itoh et al., Journal of Luminescence, 2009).", "With spin–orbit coupling a gap in r²SCAN+U is usually too narrow, so it needn't be nearer the real one than the gap without.", "r²SCAN+U can choose the wrong magnetic order, or give one to a crystal that really has none."], "caution": "The crystal's structure or ground state is in some doubt; see the notes after the results.", "values": {"filled_shells": {"Cs 5p": {"electrons_per_atom": 6.0, "centre_eV": -7.46, "lower_mark_eV": -7.5, "upper_mark_eV": -7.4}, "U 6d": {"electrons_per_atom": 2.3, "centre_eV": null, "lower_mark_eV": null, "upper_mark_eV": -2.2}, "U 5f": {"electrons_per_atom": 2.8, "centre_eV": -0.75, "lower_mark_eV": -2.0, "upper_mark_eV": -0.1}, "Br 4p": {"electrons_per_atom": 5.4, "centre_eV": -1.92, "lower_mark_eV": -2.9, "upper_mark_eV": -1.2}, "Cl 3p": {"electrons_per_atom": 5.4, "centre_eV": -2.61, "lower_mark_eV": -3.4, "upper_mark_eV": -1.6}}, "shares_within_0.3_eV_of_the_valence_band_top_percent": {"U 5f": 80, "Br 4p": 17, "Cl 3p": 2, "the rest": 1}, "shares_within_0.3_eV_of_the_conduction_band_bottom_percent": {"U 5f": 85, "Br 4p": 11, "Cl 3p": 2, "the rest": 2}, "shares_of_the_highest_filled_state_percent": {"U 5f": 74, "Br 4p": 23, "Cl 3p": 3}, "shares_of_the_lowest_empty_state_percent": {"U 5f": 88, "Br 4p": 9, "Cl 3p": 2, "the rest": 2}, "other_spins_edge_below_the_valence_band_top_eV": 0.91, "other_spins_edge_above_the_conduction_band_bottom_eV": 0.98, "top_and_bottom_have_opposite_spins": false}, "structure": {"cell": {"a": 7.931, "c": 11.054}, "sites": [["Cs", "4b", 0, 0.5, 0], ["U", "2a", 0, 0, 0.2484], ["Br", "2a", 0, 0, 0.5], ["Br", "8c", 0.249, 0.249, 0.2505], ["Cl", "2a", 0, 0, 0.0125]], "relaxed_in": "r²SCAN+U (U = 1 eV on uranium)", "starting_structure": "a calculated one from the Alexandria database"}, "ground_state": {"method": "r²SCAN+U", "program": "dft", "energy_above_hull_meV_per_atom": 2, "magnetic_order": "ferromagnetic", "kind_of_order_is_decided_in_this_method": false}, "notes_on_the_results": {"notes": ["Part of U 6d lies far down, among the s bands, which pull its lower mark down to −14.3 eV, and can pull its centre too, which comes out at −4.47 eV, so neither is given as a value.", "The highest energy at which Cs 5p holds most of the states is −7.41 eV, and the next band begins 3.70 eV above that.", "The remaining notes are on the crystal's structure and ground state.", "The magnetic order is undecided, since the lowest states are too close to rank with confidence. The spins lie 7.9 Å or more apart and hardly couple, so they would be paramagnetic at all but the lowest temperatures.", "The gap depends on the order: in r²SCAN+U and on the same k-points, another state, with opposed spins and no net moment, has a gap that is 0.09 eV wider.", "An order of the f orbitals strains the crystal by up to 0.4% and shifts atoms by up to 0.08 Å, which is averaged out in the structure that is given.", "The electrons with a U may settle in several states, and this is the lowest that a search found in this cell."]}, "run_times": {"this_property": ["r²SCAN+U single point with density of states (9 atoms, 5×5×5 k-mesh, 10×10×10 k-mesh for the density of states, spin-polarised): 2.8 min on 16 vCPUs (Intel Xeon)."]}}